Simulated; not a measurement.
{"step": "Sc(MeCp)3* → Sc(cyclo[C(CH2)CHCHCHCH])(MeCp)2* + H*", "covered_by": "(MeCp)*, 4 in the cell, or 2.0 a nm²", "abbreviations": {"MeCp": "methylcyclopentadienyl, C6H7"}, "face": "Al₃Sc(111)", "about": "Part of a network of reactions for the thermal atomic layer deposition of Al3Sc on itself. The slab was cut from the crystal at rev-vdW-DF2's lattice (a = 4.094 Å), and is 7.3 Å thick, with its lowest 50% of atoms held and Al and Sc outermost. In rev-vdW-DF2 it had the lowest surface energy of 9 endings of 5 low-index faces that aren't polar, each in its smallest cell, at chemical potentials midway between those of the film's equilibria with its two neighbouring solids. In rev-vdW-DF2's tests of this slab with Cl, CO and an adatom, a finer k-mesh than the energies' moved an energy of adsorption by up to 0.03 eV (2.3%), a wider cell (where the site was the same) by 0.04 eV (2.8%), and more held layers by 0.11 eV (7.6%), where the percentages are of those energies' mean size.", "method": "Plane-wave PAW DFT in our DFT code. rev-vdW-DF2 made the structures and vibrations, from starts that learned potentials proposed, and r²SCAN+rVV10, optB88-vdW and RPBE are single points on those structures. optB88-vdW is close kin to rev-vdW-DF2, so their agreement shows little. RPBE has no dispersion, so it binds large fragments too weakly, to the slab and to each other. A star marks what is adsorbed. Energies are electronic, with no zero-point energy unless they say so. PET-MAD ran with D3 dispersion. The slab is Al84Sc28, with its lowest 56 atoms held, in a cell of 2.03 nm² by 30 Å, with a dipole correction. Its k-mesh is 2×2 shifted for structures and 2×2 shifted for energies, which are extrapolated from a Gaussian smearing of 0.2 eV. Each energy had a search for lower electronic states. rev-vdW-DF2's also tested for a magnet, and the other methods have spin only where it found one. In a bond or a structure the slab's atoms are marked (s) and the layer's (l), and z is from the slab's highest atom under the layer alone. Atoms count as bonded within 1.22 times the sum of their covalent radii plus 0.1 Å, and hollows of different stacking aren't told apart. Wavenumbers are with the slab held still, so by the reduced mass the stretch of a bond to one of its atoms is too low, by up to about half where that atom is much the lighter. The layer is held still too, so the stretch of a heavy atom's bond to one of its light atoms can be several times too low. The layer's copies are spectators, and whatever the equation names is added to them. Every structure has that same count, which stay whole on the slab but are arranged anew, and its energy is taken against the layer alone, as its own search arranged it, which needn't be the lowest way. What is added can squeeze the spectators into the rest of a small cell, which can cost more than on a wide face at this coverage. Only a metal atom that is added, bare or in a complex, may bond to spectators, and not if one of its ligands is their like. Any other bond to one counts as another species, and so as another step. Whether such a layer would form, or last at a process's temperature, isn't tested here. Each reactant and product is at its lowest found, in a cell of its own with the whole layer. But Sc(MeCp)3* was sought by landing the free molecule, so a lower form may lie behind a barrier. A path may pass through such a form, and the values still count from the given one.", "the_layer_alone_in_rev-vdW-DF2": {"copies_by_their_bonds": {"C to 1 Sc (×5)": 4}}, "search": "The learned potential PET-MAD began 18 scans and 40 guesses with the bonds half made, tried tops in 64 further arrangements of the spectators, and refined the lowest. DFT tried 3 of its lowest paths, and a lower one may exist. Moves between sites, of the spectators too, are taken to be faster than the step.", "known_errors": ["Against 15 barriers of small molecules on Ru, Rh, Ir and NiAl, derived from measurements (three are those of functionals that match molecular beams, one of them RPBE), the mean absolute error was 0.41 eV (46% of the mean size) in rev-vdW-DF2, 0.50 (55%) in r²SCAN+rVV10, 0.35 (39%) in optB88-vdW and 0.16 (18%) in RPBE. On average rev-vdW-DF2 put the 7 from the gas 0.56 eV (77%) too low, the 5 splittings on the surface 0.29 eV (31%) too low and the 3 recombinations 0.28 eV (22%) too high. In rev-vdW-DF2, 29 differences between them of over 0.2 eV (0.87 on average) were 58% off, and 86% had the right sign. So rev-vdW-DF2 missed our pass mark (0.2 eV and 25%, with differences under 50% off and 85% right in sign). RPBE met it. Trends between faces are barely tested. No measured case had a halogen, a precursor or a large ligand, or was on Mo or a silicide.", "In all 26 whole reactions that were checked against tabulated enthalpies (of metal halides, carbonyls and RuO₄), all four methods put the way from the gaseous precursor to the film too far uphill, by a mean 1.6 to 1.9 eV a molecule (47% to 57% of the mean size). Their spread doesn't show this error, and how it's shared among the steps is unknown.", "That check is of clean faces. Among spectators only two values were checked, water's binding among O on Ru and CO's barrier to burning among O on Rh (with 0.44 of a layer, against the measured 0.5), and the mean absolute error was 0.18 eV (20% of the mean size) in rev-vdW-DF2, 0.33 (37%) in r²SCAN+rVV10, 0.18 (21%) in optB88-vdW and 0.27 (30%) in RPBE. These are too few for a pass.", "A lower arrangement may exist. A fragment that is no step's reactant has seldom had such a start.", "Of 161 random states and tops on covered faces, a search twice as long from another seed found one lower by over 0.1 eV for 29 (18%), by 1.12 eV at most, and only a higher one for 25. It found one for 1 of the 2 that had none.", "In 14 random cases with no spin in the narrower cells, VASP's r²SCAN+rVV10 gave the saddles' heights over their two ends within 0.008 eV of this program's on average (1.0% of their mean size), and 0.04 eV at worst."], "outcome": "The top is a saddle that was converged on DFT's forces, with a negative curvature along its mode. DFT relaxations from its two sides gave the structures before and after it. Those could stop at 0.05 eV/Å, so either may be a shelf and no true minimum.", "top_above_the_reactants_eV": {"covered": {"rev-vdW-DF2": 1.0, "r²SCAN+rVV10": 1.05, "optB88-vdW": 1.0, "RPBE": 1.01, "range": "0.05 eV, 5% of their mean size (0.05 eV without RPBE)"}, "clean": {"rev-vdW-DF2": 1.21, "r²SCAN+rVV10": 1.26, "optB88-vdW": 1.23, "RPBE": 1.27}}, "top_above_the_free_molecule_eV": {"covered": {"rev-vdW-DF2": -0.03, "r²SCAN+rVV10": 0.01, "optB88-vdW": -0.33, "RPBE": 2.09, "range": "2.42 eV, 393% of their mean size (0.34 eV without RPBE)", "signs": "differ, but only by RPBE's"}, "clean": {"rev-vdW-DF2": -0.42, "r²SCAN+rVV10": -0.38, "optB88-vdW": -0.48, "RPBE": 1.13}}, "rise_of_the_top_from_the_clean_face_eV": {"rev-vdW-DF2": 0.39, "r²SCAN+rVV10": 0.38, "optB88-vdW": 0.14, "RPBE": 0.96, "range": "0.82 eV, 175% of their mean size (0.25 eV without RPBE)", "signs": "agree"}, "rates": {"about": "By transition-state theory, at kT/h over the highest in free energy of the top and the two sides, with no tunnelling, diffusion or count of equivalent paths. Where two fragments meet, a constant is per site, and is to be multiplied by both coverages. The adsorbate's atoms vibrate harmonically on a rigid slab, with imaginary modes and those under 50 cm⁻¹ raised to that, which understates the entropy of what is loosely bound. They leave out the layer's own vibrations and the entropy of its arrangements. The products apart have no energy here, so no rise to them is counted.", "°C": [200, 300, 400], "forward": {"rev-vdW-DF2_zero_point_change_to_the_top_eV": -0.21, "rev-vdW-DF2_prefactor_over_the_top_at_300_°C_per_s": "9.1e+12", "log10_rate_constant_per_s": {"rev-vdW-DF2": [4.5, 6.0, 7.1], "r²SCAN+rVV10": [3.9, 5.6, 6.7], "optB88-vdW": [4.5, 6.0, 7.1], "RPBE": [4.4, 5.9, 7.1], "range": [0.6, 0.4, 0.4], "range_without_RPBE": [0.6, 0.4, 0.4]}}, "from_the_gas": {"about": "Of an ideal gas that is trapped at every collision, and then either leaves or takes this step, on 15 sites a nm². It assumes a free way to where the path begins, which may be a ready hole in the layer, so the real chance may be orders of magnitude lower.", "collisions_per_site_and_s_at_10_Pa": [4800.0, 4400.0, 4000.0], "log10_chance_per_collision_if_the_way_in_is_free": {"rev-vdW-DF2": [-5.3, -5.5, -5.6], "r²SCAN+rVV10": [-5.7, -5.8, -5.9], "optB88-vdW": [-2.1, -2.8, -3.3], "RPBE": [-27.9, -24.1, -21.5], "range": [25.8, 21.3, 18.2], "range_without_RPBE": [3.6, 3.0, 2.6]}}}, "in_rev-vdW-DF2": {"apart": {"Sc(MeCp)3*": "C to 1 Sc (×5)"}, "along_the_path": {"before": {"eV_against_the_top_on_the_structures_mesh": -0.8, "parting_C15–H18_Å": 1.1, "bonded": "no bond to the slab"}, "top": {"eV_against_the_top_on_the_structures_mesh": 0.0, "parting_C15–H18_Å": 1.62, "bonded": "C to 1 Sc (×2); H to 1 Al and 1 Sc"}, "after": {"eV_against_the_top_on_the_structures_mesh": -0.44, "parting_C15–H18_Å": 2.57, "bonded": "C to 1 Sc; H to 2 Al and 1 Sc; C to 1 Al"}}, "at_the_top": {"bonds_to_the_slab_Å": {"C15–Sc(s)": [2.54], "H18–Al(s)": [1.9], "H18–Sc(s)": [1.97], "C19–Sc(s)": [2.63]}, "own_bonds_Å": {"Sc1–C6": 2.57, "C2–C6": 1.5, "Sc1–C7": 2.51, "C6–C7": 1.42, "Sc1–C9": 2.44, "C7–C9": 1.42, "Sc1–C11": 2.44, "C9–C11": 1.42, "Sc1–C13": 2.5, "C6–C13": 1.42, "C11–C13": 1.42, "C15–C19": 1.43, "C19–C20": 1.45, "C20–C22": 1.43, "Sc1–C24": 2.48, "C22–C24": 1.41, "Sc1–C26": 2.52, "C19–C26": 1.45, "C24–C26": 1.44, "Sc1–C32": 2.48, "C28–C32": 1.5, "Sc1–C33": 2.46, "C32–C33": 1.42, "Sc1–C35": 2.45, "C33–C35": 1.42, "Sc1–C37": 2.46, "C35–C37": 1.42, "Sc1–C39": 2.47, "C32–C39": 1.42, "C37–C39": 1.42}, "bader_charge_e": -0.86, "bader_charges_e": {"Sc1": 1.67, "C2": 0.01, "C6": -0.1, "C7": -0.17, "C9": -0.16, "C11": -0.15, "C13": -0.17, "C15": -0.17, "C19": -0.1, "C20": -0.25, "C22": -0.12, "C24": -0.21, "C26": -0.24, "C28": 0.03, "C32": -0.13, "C33": -0.14, "C35": -0.16, "C37": -0.16, "C39": -0.15}, "work_function_eV": {"the_layer_alone": 3.78, "with_it": 3.34}, "wavenumbers_cm-1": "905i 30 33 40 45 60 73 77 85 92 114 123 133 152 162 176 187 200 247 253 272 275 311 323 330 335 339 357 368 397 416 552 600 603 607 612 617 624 633 648 677 710 757 763 769 772 778 783 806 813 826 831 841 844 864 872 910 923 927 963 965 996 1001 1011 1012 1023 1026 1029 1030 1040 1045 1056 1061 1067 1215 1223 1225 1226 1233 1239 1300 1341 1347 1350 1358 1364 1366 1372 1377 1382 1398 1400 1401 1426 1434 1444 1447 1452 1481 1483 2898 2933 2954 2979 2981 2996 3007 3069 3099 3103 3108 3109 3113 3123 3124 3131 3136 3143 3150 3172", "to_the_nearest_spectators_Å": ["H27–H(l) 2.03", "H21–H(l) 2.15", "H16–H(l) 2.26"], "structure_Å": "Sc1 0.00 0.00 4.97; C2 0.60 -3.09 3.03; H3 -0.39 -3.39 2.64; H4 1.22 -4.00 3.09; H5 1.07 -2.43 2.28; C6 0.48 -2.46 4.38; C7 -0.70 -2.40 5.17; H8 -1.69 -2.72 4.85; C9 -0.37 -1.90 6.46; H10 -1.05 -1.77 7.29; C11 1.03 -1.63 6.46; H12 1.60 -1.24 7.30; C13 1.54 -1.95 5.18; H14 2.58 -1.87 4.87; C15 1.75 2.66 2.15; H16 1.50 3.71 2.33; H17 2.65 2.33 2.68; H18 2.67 2.92 0.85; C19 0.64 1.75 2.19; C20 -0.73 2.12 1.93; H21 -1.08 3.15 1.88; C22 -1.56 1.01 2.27; H23 -2.65 1.02 2.31; C24 -0.74 -0.09 2.60; H25 -1.08 -1.12 2.63; C26 0.63 0.35 2.56; H27 1.51 -0.30 2.56; C28 -2.93 1.45 6.21; H29 -3.37 1.34 5.20; H30 -3.42 2.32 6.68; H31 -3.20 0.57 6.80; C32 -1.44 1.64 6.14; C33 -0.49 1.17 7.08; H34 -0.71 0.59 7.97; C35 0.81 1.58 6.65; H36 1.75 1.38 7.16; C37 0.65 2.32 5.45; H38 1.45 2.78 4.87; C39 -0.73 2.36 5.14; H40 -1.17 2.86 4.29; Sc(s) 1.18 2.37 -0.31; Al(s) 3.91 3.24 -0.56; H(l) 3.51 0.03 2.55; H(l) -1.25 5.22 2.42; H(l) 2.76 5.55 1.95"}}, "notes": ["In RPBE the reactant lies above the free molecule at this structure, so barriers and rates from that state mean little there."], "doubts": ["The barrier to getting through the layer from the gas has no estimate here, and may be what limits this step.", "Some of these results are doubtful; see the notes after them."], "notes_on_the_results": {"doubts": ["Sc(MeCp)3*, with the layer, moves an atom of the slab by about 1.24 Å, so it doesn't simply lie on the face as that was cut.", "The top, with the layer, moves an atom of the slab by about 1.19 Å, so it doesn't simply lie on the face as that was cut."]}, "run_times": ["a search for a fragment's layers with the learned potential PET-MAD (229 atoms): 9,139 s on 16 vCPUs (AMD EPYC).", "anneals by molecular dynamics, and relaxations with a learned potential, and not DFT (164 atoms): 35 s on one shared H100.", "relaxations with a learned potential, and not DFT (164 atoms): 1 s on one shared H100.", "rev-vdW-DF2 relaxation of a slab in our DFT code, 5 runs (164 atoms): 217 to 1,249 s each on 16 vCPUs (AMD EPYC, Intel Xeon).", "rev-vdW-DF2 single point on a slab in our DFT code, with a search for lower electronic states, 4 runs (164 to 204 atoms): 64 to 349 s each on 16 vCPUs (AMD EPYC, Intel Xeon).", "a search for a fragment's poses with the learned potential PET-MAD (152 atoms): 3,182 s on 16 vCPUs (AMD EPYC).", "a search for a step's saddles with the learned potential PET-MAD, 2 runs (152 to 204 atoms): 1,801 to 2,533 s each on 16 vCPUs (AMD EPYC, Intel Xeon).", "a search for a fragment's poses among spectators with the learned potential PET-MAD (204 atoms): 2,049 s on 16 vCPUs (AMD EPYC).", "rev-vdW-DF2 search for a saddle and its ends in our DFT code, with the learned potential PET-MAD choosing the steps (204 atoms): 2,548 s on 16 vCPUs (AMD EPYC).", "r²SCAN+rVV10 single point on a slab in our DFT code, with a search for lower electronic states, 2 runs (164 to 204 atoms): 145 to 415 s each on 16 vCPUs (AMD EPYC, Intel Xeon).", "optB88-vdW single point on a slab in our DFT code, with a search for lower electronic states, 2 runs (164 to 204 atoms): 65 to 214 s each on 16 vCPUs (AMD EPYC, Intel Xeon).", "RPBE single point on a slab in our DFT code, with a search for lower electronic states, 2 runs (164 to 204 atoms): 77 to 191 s each on 16 vCPUs (Intel Xeon).", "rev-vdW-DF2 force constants of an adsorbate by finite differences in our DFT code, 7 runs (204 atoms): 949 to 3,726 s each on 16 vCPUs (AMD EPYC, Intel Xeon)."]}